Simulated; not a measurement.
{"formula": "Sr6UO8", "space_group": "Fm-3m", "property": "electric field gradients and quadrupole couplings", "method": {"name": "r²SCAN+U (U = 1 eV on uranium)", "program": "dft", "known_error": "In our tests on 74 crystals, none a known magnet or with a U, 83 quadrupole couplings lay typically 10% from the measured ones, but small ones can be far off, and in four salts with nearly degenerate d orbitals Fe's Mössbauer splittings were mostly 1.6 to 3 times too large."}, "notes": ["The gradients are for atoms at rest. Vzz is the tensor's principal value of largest size. A coupling is the size of eQVzz/h, for the isotope's tabulated quadrupole moment Q (Stone, IAEA, INDC(NDS)-0833, 2021). A site's number counts its element's sites in the structure's order.", "Spin–orbit coupling is left out, which can move the gradients at and beside U. In our tests it moved some heavy elements' by next to nothing, and Bi's in Bi₂Se₃ by over half.", "The remaining notes are on the crystal's structure and ground state.", "The ground state's moments on uranium are the spins alone, without the orbital moments that spin–orbit coupling brings. The real moments on uranium, and their order, may be quite different, or they may vanish.", "In our tests on UO₂, CeO₂ and CeF₃, the gap in r²SCAN+U was about 1 to 3 eV too narrow (against the measured gaps in Chen and Kaltsoyannis, J. Phys. Chem. C 126, 11426, 2022; Lukens et al., Chemical Science, 2023; and Itoh et al., Journal of Luminescence, 2009).", "With spin–orbit coupling a gap in r²SCAN+U is usually too narrow, so it needn't be nearer the real one than the gap without.", "r²SCAN+U can choose the wrong magnetic order, or give one to a crystal that really has none."], "caution": "The crystal's structure or ground state is in some doubt; see the notes after the results.", "values": {"sites": {"Sr": {"Vzz_1e21_V_per_m2": 5.03, "asymmetry": 0.58, "isotope": "87Sr", "quadrupole_coupling_size_MHz": 37.1, "highest_NQR_line_MHz": 6.01}, "U": {"Vzz_1e21_V_per_m2": null}, "O1": {"Vzz_1e21_V_per_m2": 0.057, "asymmetry": 0.0, "Vzz_axis": "along ⟨111⟩", "isotope": "17O", "quadrupole_coupling_size_MHz": 0.035, "highest_NQR_line_MHz": 0.011}, "O2": {"Vzz_1e21_V_per_m2": -1.01, "asymmetry": 0.4, "Vzz_axis": "towards a neighbouring U", "isotope": "17O", "quadrupole_coupling_size_MHz": 0.625, "highest_NQR_line_MHz": 0.182}}}, "structure": {"cell": {"a": 10.291}, "sites": [["Sr", "24d", 0, 0.25, 0.25], ["U", "4a", 0, 0, 0], ["O", "8c", 0.25, 0.25, 0.25], ["O", "24e", 0.2199, 0, 0]], "relaxed_in": "r²SCAN+U (U = 1 eV on uranium)", "starting_structure": "a calculated one from the Alexandria database"}, "ground_state": {"method": "r²SCAN+U", "program": "dft", "energy_above_hull_meV_per_atom": 42, "magnetic_order": "ferromagnetic", "kind_of_order_is_decided_in_this_method": false}, "notes_on_the_results": {"notes": ["In 10²¹ V/m², Vzz comes out as +10.7 (asymmetry 0.00) at U. That isn't given as a value, since the f shell may be partly filled, and this calculation can't be relied on for which of its orbitals are filled.", "By Löwdin's projections, O1's p orbital along the axis of Vzz holds 1.67 electrons, and the two across it 1.67 each on average; O2's p orbital along the axis of Vzz holds 1.64 electrons, and the two across it 1.65 each on average. These counts move charge from anions to cations, so they compare only between sites with like neighbours, and to about 0.03 electron. In our tests an imbalance of under 0.2 electron followed the gradient poorly.", "The structure's symmetry would allow no gradient at O1, but the ordered orbitals break that symmetry.", "The gradients are those of the magnetic state, whose order, uneven filling of the orbitals or slight distortion can give a site a gradient or an asymmetry that the structure's symmetry forbids. Where it makes a site's atoms differ, the largest is given. Vzz runs from +4.78 to +5.03 at Sr. An NQR line leaves out the hyperfine field of that order, which would split it.", "The remaining notes are on the crystal's structure and ground state.", "The magnetic order is undecided, since the lowest states are too close to rank with confidence. The spins lie 7.3 Å or more apart and hardly couple, so they would be paramagnetic at all but the lowest temperatures.", "The gap depends on the order: in r²SCAN+U and on the same k-points, another state, with opposed spins and no net moment, has a gap that is 0.08 eV wider.", "An order of the f orbitals strains the crystal by up to 0.3%, which is averaged out in the structure that is given.", "The electrons with a U may settle in several states, and this is the lowest that a search found in this cell."]}, "run_times": {"this_property": ["r²SCAN+U single point with electric field gradients (15 atoms, 196 k-points, spin-polarised): 22 s on 16 vCPUs (Intel Xeon).", "r²SCAN+U single point (15 atoms, 196 k-points, spin-polarised): 33 s on 16 vCPUs (Intel Xeon).", "Together these used 15 vCPU-minutes."]}}